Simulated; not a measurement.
{"series": "Ions by the loss of OtBu from Al(OtBu)X, in the gas", "what_changes": "the ligand X", "about": "These values are gathered from the members' own records, and the series may have further members that aren't given here. A pair of members is compared in the methods that have both. The methods disagree on it if two put it in opposite orders, each by more than any stated margin, and it's otherwise too close to tell if one is within that margin. Signs are counted likewise. A percentage is null where the mean size is within the margin. Agreement between methods doesn't show that they're right.", "quantities": [{"quantity": "the threshold at 0 K of dissociative attachment, with the electron on what is lost, in eV", "methods_and_checks": ["A threshold is the least energy that an electron has to bring for the parts at rest, with no barrier or resonance calculated, and a negative one means that the step gives out energy. Single points in PySCF, in a triple-zeta basis with diffuse functions (quadruple zeta for CCSD(T)), on ωB97X-D3(BJ) structures, with a shared spin–orbit shift and, unless the value is vertical, zero-point energy. A member may never have been made. Each ion has the lowest form that any start reached. Other isomers weren't searched for, and may lie lower. Thresholds of attachment aren't checked against measurements."], "members": [{"member": "e⁻ + AlH(OtBu) → AlH + OtBu⁻ (X = H)", "ωB97M-V": 1.55, "PBE0-D3(BJ)": 1.82, "r²SCAN-D4": 1.95, "B2GP-PLYP-D3(BJ)": 1.78, "CCSD(T)": 1.65}, {"member": "e⁻ + AlMe(OtBu) → AlMe + OtBu⁻ (X = Me)", "ωB97M-V": 1.51, "PBE0-D3(BJ)": 1.76, "r²SCAN-D4": 1.87, "B2GP-PLYP-D3(BJ)": 1.71, "CCSD(T)": 1.58}, {"member": "e⁻ + AlCl(OtBu) → AlCl + OtBu⁻ (X = Cl)", "ωB97M-V": 0.93, "PBE0-D3(BJ)": 1.22, "r²SCAN-D4": 1.34, "B2GP-PLYP-D3(BJ)": 1.18, "CCSD(T)": 1.07}], "agreement": {"margin": 0.05, "all methods": {"on_each_member's_sign": {"agree": 3, "disagree": 0}, "on_each_pair's_order": {"agree": 2, "disagree": 0, "too_close_to_tell": 1}}, "PBE0-D3(BJ) against ωB97M-V": {"on_each_member's_sign": {"agree": 3, "disagree": 0}, "on_each_pair's_order": {"agree": 2, "disagree": 0, "too_close_to_tell": 1}, "mean_difference": 0.27, "mean_absolute_difference_as_percent_of_the_mean_size": 20.3, "mean_absolute_difference_in_changes_between_members_as_percent_of_their_mean_size": 6.5}, "r²SCAN-D4 against ωB97M-V": {"on_each_member's_sign": {"agree": 3, "disagree": 0}, "on_each_pair's_order": {"agree": 2, "disagree": 0, "too_close_to_tell": 1}, "mean_difference": 0.39, "mean_absolute_difference_as_percent_of_the_mean_size": 29.3, "mean_absolute_difference_in_changes_between_members_as_percent_of_their_mean_size": 8.1}, "B2GP-PLYP-D3(BJ) against ωB97M-V": {"on_each_member's_sign": {"agree": 3, "disagree": 0}, "on_each_pair's_order": {"agree": 2, "disagree": 0, "too_close_to_tell": 1}, "mean_difference": 0.227, "mean_absolute_difference_as_percent_of_the_mean_size": 17.0, "mean_absolute_difference_in_changes_between_members_as_percent_of_their_mean_size": 8.1}, "CCSD(T) against ωB97M-V": {"on_each_member's_sign": {"agree": 3, "disagree": 0}, "on_each_pair's_order": {"agree": 2, "disagree": 0, "too_close_to_tell": 1}, "mean_difference": 0.103, "mean_absolute_difference_as_percent_of_the_mean_size": 7.8, "mean_absolute_difference_in_changes_between_members_as_percent_of_their_mean_size": 11.3}}}, {"quantity": "the threshold at 0 K of dissociative ionisation, in eV", "methods_and_checks": ["A threshold is the least energy that an electron has to bring for the parts at rest, with no barrier or resonance calculated, and a negative one means that the step gives out energy. Single points in PySCF, in a triple-zeta basis with diffuse functions (quadruple zeta for CCSD(T)), on ωB97X-D3(BJ) structures, with a shared spin–orbit shift and, unless the value is vertical, zero-point energy. A member may never have been made. Each ion has the lowest form that any start reached. Other isomers weren't searched for, and may lie lower. The check that follows covers only the members that are marked as within it. On 16 measured thresholds of dissociative ionisation (of halomethanes, three hydrides and three carbonyls), ωB97M-V is off by a mean of 0.25 eV (2.1%), which passes the limit of 3% that was set beforehand, as do its trends."], "members": [{"member": "e⁻ + AlH(OtBu) → AlH⁺ + OtBu + 2 e⁻ (X = H)", "ωB97M-V": 11.53, "PBE0-D3(BJ)": 11.61, "r²SCAN-D4": 11.67, "B2GP-PLYP-D3(BJ)": 11.72, "CCSD(T)": 11.82}, {"member": "e⁻ + AlMe(OtBu) → AlMe⁺ + OtBu + 2 e⁻ (X = Me)", "ωB97M-V": 11.02, "PBE0-D3(BJ)": 11.06, "r²SCAN-D4": 11.14, "B2GP-PLYP-D3(BJ)": 11.21, "CCSD(T)": 11.32}, {"member": "e⁻ + AlCl(OtBu) → AlCl⁺ + OtBu + 2 e⁻ (X = Cl)", "ωB97M-V": 11.99, "PBE0-D3(BJ)": 12.01, "r²SCAN-D4": 12.02, "B2GP-PLYP-D3(BJ)": 12.15, "CCSD(T)": 12.21}], "agreement": {"margin": 0.05, "all methods": {"on_each_member's_sign": {"agree": 3, "disagree": 0}, "on_each_pair's_order": {"agree": 3, "disagree": 0}}, "PBE0-D3(BJ) against ωB97M-V": {"on_each_member's_sign": {"agree": 3, "disagree": 0}, "on_each_pair's_order": {"agree": 3, "disagree": 0}, "mean_difference": 0.0467, "mean_absolute_difference_as_percent_of_the_mean_size": 0.4, "mean_absolute_difference_in_changes_between_members_as_percent_of_their_mean_size": 6.2}, "r²SCAN-D4 against ωB97M-V": {"on_each_member's_sign": {"agree": 3, "disagree": 0}, "on_each_pair's_order": {"agree": 3, "disagree": 0}, "mean_difference": 0.0967, "mean_absolute_difference_as_percent_of_the_mean_size": 0.8, "mean_absolute_difference_in_changes_between_members_as_percent_of_their_mean_size": 11.3}, "B2GP-PLYP-D3(BJ) against ωB97M-V": {"on_each_member's_sign": {"agree": 3, "disagree": 0}, "on_each_pair's_order": {"agree": 3, "disagree": 0}, "mean_difference": 0.18, "mean_absolute_difference_as_percent_of_the_mean_size": 1.6, "mean_absolute_difference_in_changes_between_members_as_percent_of_their_mean_size": 3.1}, "CCSD(T) against ωB97M-V": {"on_each_member's_sign": {"agree": 3, "disagree": 0}, "on_each_pair's_order": {"agree": 3, "disagree": 0}, "mean_difference": 0.27, "mean_absolute_difference_as_percent_of_the_mean_size": 2.3, "mean_absolute_difference_in_changes_between_members_as_percent_of_their_mean_size": 8.2}}}, {"quantity": "the threshold at 0 K of dissociative attachment, with the electron on what remains, in eV", "methods_and_checks": ["A threshold is the least energy that an electron has to bring for the parts at rest, with no barrier or resonance calculated, and a negative one means that the step gives out energy. Single points in PySCF, in a triple-zeta basis with diffuse functions (quadruple zeta for CCSD(T)), on ωB97X-D3(BJ) structures, with a shared spin–orbit shift and, unless the value is vertical, zero-point energy. A member may never have been made. Each ion has the lowest form that any start reached. Other isomers weren't searched for, and may lie lower. Thresholds of attachment aren't checked against measurements."], "members": [{"member": "e⁻ + AlH(OtBu) → AlH⁻ + OtBu (X = H)", "ωB97M-V": 3.28, "PBE0-D3(BJ)": 3.16, "r²SCAN-D4": 3.24, "B2GP-PLYP-D3(BJ)": 3.49, "CCSD(T)": 3.33}, {"member": "e⁻ + AlCl(OtBu) → AlCl⁻ + OtBu (X = Cl)", "ωB97M-V": 2.7, "PBE0-D3(BJ)": 2.61, "r²SCAN-D4": 2.72, "B2GP-PLYP-D3(BJ)": 2.92, "CCSD(T)": 2.82}], "agreement": {"margin": 0.05, "all methods": {"on_each_member's_sign": {"agree": 2, "disagree": 0}, "on_each_pair's_order": {"agree": 1, "disagree": 0}}, "PBE0-D3(BJ) against ωB97M-V": {"on_each_member's_sign": {"agree": 2, "disagree": 0}, "on_each_pair's_order": {"agree": 1, "disagree": 0}, "mean_difference": -0.105, "mean_absolute_difference_as_percent_of_the_mean_size": 3.5, "mean_absolute_difference_in_changes_between_members_as_percent_of_their_mean_size": 5.2}, "r²SCAN-D4 against ωB97M-V": {"on_each_member's_sign": {"agree": 2, "disagree": 0}, "on_each_pair's_order": {"agree": 1, "disagree": 0}, "mean_difference": -0.01, "mean_absolute_difference_as_percent_of_the_mean_size": 1.0, "mean_absolute_difference_in_changes_between_members_as_percent_of_their_mean_size": 10.3}, "B2GP-PLYP-D3(BJ) against ωB97M-V": {"on_each_member's_sign": {"agree": 2, "disagree": 0}, "on_each_pair's_order": {"agree": 1, "disagree": 0}, "mean_difference": 0.215, "mean_absolute_difference_as_percent_of_the_mean_size": 7.2, "mean_absolute_difference_in_changes_between_members_as_percent_of_their_mean_size": 1.7}, "CCSD(T) against ωB97M-V": {"on_each_member's_sign": {"agree": 2, "disagree": 0}, "on_each_pair's_order": {"agree": 1, "disagree": 0}, "mean_difference": 0.085, "mean_absolute_difference_as_percent_of_the_mean_size": 2.8, "mean_absolute_difference_in_changes_between_members_as_percent_of_their_mean_size": 12.1}}}]}